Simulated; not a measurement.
{"formula": "Ca5In2Ga2", "space_group": "Cmce", "property": "optical response and colour of a metal", "method": {"name": "r²SCAN", "program": "dft", "known_error": "In our tests on 21 metals, its reflectance near 633 nm missed the measured one by 4 percentage points in the median, but by 19 to 28 in copper, TiN and AuAl₂, and in an earlier test by 38 in VN."}, "notes": ["The spectrum is that of independent particles, without local fields or spin–orbit coupling. The free electrons' damping isn't calculated, but taken as 0.1 eV. The transitions between bands are smeared by 0.1 eV, and their lifetimes, which would smooth peaks and dips, are left out.", "A reflectance is a flat surface's at normal incidence, and the colour is that of its mirror reflection in daylight. They and ε are means over polarisations. The film is free-standing and has that mean ε, and the sunlight is AM1.5G. The sphere is far smaller than the wavelength, and a value for a range is a mean over photon energy. The dip is the lowest clear local minimum from 390 to 750 nm, and its place is only rough.", "The lowest plasmon is taken as the first energy at which ε₁ rises through zero with an ε₂ under 2, or under 5 if that zero is sharp. The strongest peak of energy loss can lie far higher. Over 8 eV ε₁ often grazes zero, so the plasmon can be many eV wide, and another zero could have counted. Its energy hasn't been tested against measurement."], "structure": {"cell": {"a": 16.989, "b": 8.2, "c": 7.597}, "sites": [["Ca", "4a", 0, 0, 0], ["Ca", "16g", 0.1316, 0.1897, 0.3158], ["In", "8d", 0.2202, 0, 0], ["Ga", "8f", 0, 0.119, 0.5941]], "relaxed_in": "r²SCAN", "starting_structure": "a calculated one from the Alexandria database"}, "values": {"unscreened_plasma_energy_of_free_electrons_eV": 2.73, "least_unscreened_plasma_energy_over_polarisations_eV": 2.21, "polarisation_of_plasmon_and_onset": "along c", "lowest_plasmon_eV": 11.16, "interband_onset_eV": null, "reflectance_percent": {"450 nm": 58, "550 nm": 55, "633 nm": 53, "650 nm": 53}, "permittivity_at_633_nm": {"ε1": -2.5, "ε2": 15}, "dip_in_reflectance": {"wavelength_nm": 700, "reflectance_percent": 51}, "interband_ε2": {"0.5 eV": 70, "0.75 eV": 40, "1 eV": 26, "1.25 eV": 21, "1.5 eV": 15, "2 eV": 15, "3 eV": 5.9, "5 eV": 5.2}, "plasmonic_quality_−ε1/ε2_at_633_nm": 0.16, "colour_CIELAB": {"L*": 80, "a*": -2, "b*": -2, "C*": 3}, "sunlight_absorbed_by_an_opaque_piece_percent": 40, "daylight_through_a_10_nm_film_percent": 31, "width_of_hyperbolic_range_eV": 0.0, "absorption_of_a_small_sphere_in_water_um2_per_um3": {"400 to 700 nm": 26, "700 to 1350 nm": 7.7}, "mean_interband_ε2_from_800_to_2500_nm": 31}, "ground_state": {"method": "r²SCAN", "program": "dft", "energy_above_hull_meV_per_atom": 95, "magnetic_order": "none"}, "notes_on_the_results": {"notes": ["The free electrons' plasma energy is 2.73 eV (2.2 along a, 2.9 along b and 3.0 along c). The plasmon is given for light polarised along c, where the crystal conducts best. That polarisation's ε₁ first rises through zero at 4.37 eV, but with an ε₂ of 2.8 that is too damped to count as a plasmon. With such a loss a zero counts only if its width is under a fifth of its energy, and this one's width is 1.22 eV. The lowest zero that is sharp, or has little loss, is the plasmon at 11.16 eV.", "Up to 8 eV, the mean ε₂ of the transitions between bands has a local peak of 5.2 at 5.1 eV. For light polarised along c, the ε₂ of the transitions between bands is already over 1 at 0.3 eV, the lowest energy that is looked at, so no onset is given. A clear window, in which it stays under 1 just above the plasmon, is looked for only where the plasmon lies under 5 eV.", "At 633 nm, by axis, ε is 2.7 + 17i along a, −4.1 + 13i along b and −5.9 + 16i along c. Depending on the polarisation, it reflects 48% along a, 54% along b and 58% along c, a contrast of 10 points.", "Between 0.5 and 5 eV, a small sphere of it in water absorbs with its most prominent peak at 3.62 eV, where its cross-section for each volume is 97 μm² per μm³ and ε is −3.0 + 2.6i for the polarisation that absorbs most. The sphere's plasmon needs ε₁ near −3.5 and a small ε₂.", "From 1.51 eV to 2.05 eV, ε₁ is negative for one polarisation and positive for another, and that is the widest of several such stretches. But to count as hyperbolic it has to be larger in size than ε₂ in both, and no such range is 0.05 eV wide. Within that stretch it comes nearest at 1.84 eV, where ε is 3.3 + 14i along a, −4.1 + 13i along b and −4.9 + 16i along c."]}, "run_times": {"this_property": ["r²SCAN single point with independent-particle optics (18 atoms, 128 k-points, 64-point k-mesh for the optics, 297 bands, k·p interpolation between the k-points): 1.9 min on 16 vCPUs (Intel Xeon)."]}}